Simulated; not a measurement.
{"formula": "CaBi2HfO6", "space_group": "R3", "property": "piezoelectric response", "method": {"name": "r²SCAN, from the Berry phases and stresses of strained cells, the Born charges and the vibrations at Γ, at 0 K", "program": "dft", "known_error": "In our tests of r²SCAN on three crystals like wurtzite, d₃₃ was 2 to 20% from the measured one, and a soft crystal's coefficients, or those whose electrons' and atoms' parts largely cancel, can be much further off."}, "notes": ["The coefficients are the independent ones of one domain, in Voigt's notation, with x along a and y in the plane of a and b. e is for a held strain, and d for a free crystal. Both change sign in the inverted crystal.", "The values leave out spin–orbit coupling.", "The remaining notes are on the crystal's structure and ground state.", "With spin–orbit coupling a gap in r²SCAN is usually too narrow, so it needn't be nearer the real one than the gap without."], "caution": "Some of these results are doubtful; see the notes after them.", "structure": {"cell": {"a": 5.913, "c": 14.847}, "sites": [["Ca", "3a", 0, 0, 0], ["Bi", "3a", 0, 0, 0.2172], ["Bi", "3a", 0, 0, 0.7148], ["Hf", "3a", 0, 0, 0.5053], ["O", "9b", 0.0123, 0.4195, 0.78], ["O", "9b", 0.0284, 0.7519, 0.6079]], "relaxed_in": "r²SCAN", "starting_structure": "a calculated one from the Alexandria database"}, "values": {"largest_longitudinal_e_C_per_m2": 4.67, "largest_longitudinal_d_pC_per_N": null, "largest_shear_d_pC_per_N": null, "size_of_hydrostatic_d_pC_per_N": 40.1, "largest_longitudinal_g_mV_m_per_N": 154, "largest_thickness_coupling_k2_percent": 47.0, "largest_shear_thickness_coupling_k2_percent": 74.7, "largest_clamped_film_e31f_C_per_m2": 7.24, "largest_harvesting_figure_GPa": 80.2, "e_C_per_m2": {"e11": -0.71, "e14": -1.03, "e15": -2.23, "e22": -2.28, "e31": -3.09, "e33": -2.27}, "d_pC_per_N": null, "elastic_constants_GPa": {"C11": 138, "C12": 92.5, "C13": 29.0, "C33": 91.6, "C44": 28.2, "C14": 12.6, "C15": -13.2}}, "ground_state": {"method": "r²SCAN", "program": "dft", "energy_above_hull_meV_per_atom": 54, "magnetic_order": "none"}, "notes_on_the_results": {"notes": ["Strain coefficients, for a free crystal, as calculated but too unsure to count: d₁₁ = −58.7, d₁₄ = −144, d₁₅ = −286, d₂₂ = −171, d₃₁ = −11.2 and d₃₃ = −17.7 pC/N.", "The longitudinal e is largest in size along (x, y, z) = (−0.09, 0.85, 0.52), at −4.67 C/m². Of that, +0.06 comes from the electrons with the atoms held, and −4.73 from the atoms' shifts.", "A plate's most nearly longitudinal thickness vibration has a coupling k² of up to 47.0%, with the plate's normal along (x, y, z) = (−0.12, 0.72, 0.69). Along it, the static permittivity with the cell held is 30.6, and the stiffness against stretching is 83 GPa. A shear thickness vibration's k² is up to 74.7%, with the normal along (x, y, z) = (0.34, 0.93, 0.12). Its motion is along (x, y, z) = (0.83, −0.16, −0.53), with an e of 3.05 C/m² in size and a stiffness at zero field of 9.9 GPa. The static permittivity along that normal is 36.2.", "In a film that its substrate holds in the plane, the transverse coefficient e₃₁,f, which is the charge on its faces for a stretch in the plane, is up to 7.24 C/m² in size, with the film's normal along (x, y, z) = (0.59, 0.81, 0.00). With that normal, e₃₁,f is −7.24 C/m² for a stretch along (x, y, z) = (0.73, −0.54, −0.41), against +0.60 for one across that. Of the −7.24, −0.06 comes from the electrons with the atoms held, and −7.18 from the atoms' shifts. The harvesting figure e₃₁,f²/ε is up to 80.2 GPa, with the normal along (x, y, z) = (0.77, 0.64, 0.06), where e₃₁,f is 6.95 C/m² in size and the film's relative permittivity is 68.0.", "The strain coefficients d are too unsure to count one by one, since together they would change by more than a quarter with C₁₁, C₂₂, … C₆₆ each 1 GPa stiffer and the vibrations stiffer by their likely error. Most of that change comes from the vibrations, the lowest of which is at 72 cm⁻¹. So stiffened, the largest longitudinal d would be 178 pC/N and the largest shear coefficient would be 343 pC/N. A plate's largest voltage coefficient g is less sensitive, and is 154 mV m/N in size, with the field along (x, y, z) = (−0.08, 0.75, 0.66). The hydrostatic coefficient, which is the polarisation that an equal pressure on all sides gives, is less sensitive, and is 40.1 pC/N in size. For a field along the polar axis, in whichever sense gives the larger result, the least of the three principal strain coefficients is 11.2 pC/N, so the crystal swells in every direction.", "Those oversensitive figures came out as follows: the largest longitudinal d 240.6 pC/N and the largest shear coefficient 465.8 pC/N.", "The remaining notes are on the crystal's structure and ground state.", "Without spin–orbit coupling, a wide gap in r²SCAN of an oxide of Bi is typically within about 10% of the measured edge of absorption."]}, "run_times": {"this_property": ["r²SCAN DFPT Γ-point phonons, permittivity and Born charges with their ground state (10 atoms, 4×4×4 k-mesh, further k-points of its own for the field's response): 26 s on 16 vCPUs (AMD EPYC).", "r²SCAN single point with Berry-phase polarisation, 5 runs (10 atoms, 5×5×5 k-mesh): 17 to 39 s each on 4 vCPUs (Intel Xeon), summing to 2.8 min.", "Together these used 18 vCPU-minutes."]}}